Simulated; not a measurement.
{"formula": "Sr(ClO3)2", "space_group": "Fdd2", "property": "large polarons", "method": {"name": "r²SCAN, by Fröhlich's model and Feynman's solution of it, from the band masses, the Born charges and the vibrations at Γ", "program": "dft", "known_error": "In our tests on six simple semiconductors and halides, the electrons' coupling lay within 20% of the value that follows from measurements in five (listed by Devreese, arXiv:cond-mat/0004497) and was half of it in CuCl (whose measured phonon we took from memory), and holes, edges of d or f bands and compounds of Pb, Bi or Po weren't tested."}, "notes": ["The remaining notes are on the crystal's structure and ground state.", "The gap in r²SCAN is typically 20 to 30% too narrow, by our tests."], "values": {"electron_frohlich_coupling": null, "electron_polaron_binding_meV": null, "electron_polaron_mass_m_e": null, "hole_frohlich_coupling": null, "hole_polaron_binding_meV": null, "hole_polaron_mass_m_e": null, "mean_longitudinal_polar_phonon_meV": null}, "structure": {"cell": {"a": 11.528, "b": 12.619, "c": 7.466}, "sites": [["Sr", "8a", 0, 0, 0], ["Cl", "16b", 0.0533, 0.2309, 0.6862], ["O", "16b", 0.0116, 0.368, 0.231], ["O", "16b", 0.0407, 0.1927, 0.1297], ["O", "16b", 0.1224, 0.2088, 0.5243]], "relaxed_in": "r²SCAN", "starting_structure": "a calculated one from the Materials Project"}, "ground_state": {"method": "r²SCAN", "program": "dft", "energy_above_hull_meV_per_atom": 115, "magnetic_order": "none"}, "notes_on_the_results": {"notes": ["A vibration at Γ is too near zero to tell whether the crystal would distort. It lies at 13i cm⁻¹, and its kinetic energy is 52% O, 38% Sr and 10% Cl. The model can't be solved with that vibration. ε∞, which doesn't depend on the vibrations, is 2.56."]}, "run_times": {"this_property": ["r²SCAN DFPT Γ-point phonons, permittivity and Born charges with their ground state (18 atoms, 32 k-points, further k-points of its own for the field's response): 71 s on 16 vCPUs (Intel Xeon).", "r²SCAN single point with band energies, 2 runs (18 atoms, 32 k-points): 13 s (bands at 56 k-points) and 18 s (bands at 98 k-points) on 16 vCPUs (Intel Xeon).", "Together these used 27 vCPU-minutes."]}}